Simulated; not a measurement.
{"formula": "V2Co21B6", "space_group": "Fm-3m", "property": "thermal expansion", "method": {"name": "the quasi-harmonic approximation to first order (Grüneisen's relation), by finite displacements in r²SCAN", "program": "The DFT code for the forces and stresses, with our own scripts for the phonons and their sums", "known_error": "In our test of r²SCAN on 24 metals, mostly elements, the mean coefficient near 300 K was typically 10% from the measured one, and nine in ten were within 27%."}, "notes": ["The phonons are frozen waves at one special wavevector, in a supercell of 58 atoms, with the crystal pulled and pushed by up to 0.8%.", "The modes and the stiffness are kept as at 0 K, so above 300 K a real crystal's coefficient usually rises further than these do.", "The full quasi-harmonic approximation, which lets the crystal soften as it swells and here, as a simplification, takes each frequency as a straight line in the strain, is no surer than the first order.", "In our test, a finer set of wavevectors typically moved the Grüneisen parameter of a group of modes by under 0.1, but by up to 0.4, and its mean frequency by up to 6%.", "The listed modes are at the volume of 0 K, and their Grüneisen parameters are for pressure from all sides. A single mode's is less sure than a group's, above all at a low frequency.", "Left out are defects, melting and other changes of phase, and any anharmonicity beyond the modes' shift with strain.", "The spins are held in their order of 0 K at every temperature, so the change of volume as that order is lost, as in Invar, is left out too, as is their heat capacity.", "In our test the first-order coefficient in plain r²SCAN was 15% too low for Ti, and 11% for Cu.", "In our test of r²SCAN on magnetic metals, the mean coefficient was 1% too high for Fe, 18% too high for Co, 19% too low for Ni (against values from memory), and 2.4 times the measured one for Cr, which is near its Néel point.", "A mean coefficient is over the directions, and at one temperature unless a range is named. The bulk moduli are Reuss's bound. Those at 0 and 300 K are the static lattice's at those temperatures' volumes, so they have only the softening that comes from swelling. The modes are grouped by frequency, and their Grüneisen parameters are weighted by heat capacity. Those, the thermal pressures and any compliances are at the volume of 0 K with zero-point motion, and the mean coefficient is the thermal pressure over three times the modulus there.", "The remaining notes are on the crystal's structure and ground state.", "r²SCAN puts the magnetic metals Cr, Fe and Co too low in energy beside many of their compounds, so one that has been made can seem unstable, most of all where that element is among its competing phases.", "r²SCAN can give a metal moments that are too large, or that the real one lacks, and can choose the wrong order."], "values": {"mean_linear_expansion_at_300_K_1e-6_per_K": 9.3, "mean_linear_expansion_by_temperature_1e-6_per_K": {"100 K": 4.2, "200 K": 7.8, "300 K": 9.3, "400 K": 10.0, "500 K": 10.3, "700 K": 10.7, "1000 K": 10.9, "1300 K": 11.0}, "mean_linear_expansion_from_300_to_1000_K_1e-6_per_K": 10.5, "fully_quasi_harmonic_expansion_at_300_K_1e-6_per_K": 9.7, "mean_gruneisen_parameter_at_300_K": 1.74, "mean_frequency_by_third_of_the_modes_cm-1": {"lowest": 162, "middle": 243, "highest": 453}, "gruneisen_parameter_by_third_of_the_modes": {"lowest": 1.7, "middle": 1.9, "highest": 1.8}, "part_of_mean_expansion_by_third_of_the_modes_1e-6_per_K": {"lowest": 3.4, "middle": 3.4, "highest": 2.5}, "thermal_pressure_at_300_K_MPa_per_K": 6.5, "zero_point_swelling_percent_of_volume": 0.68, "volume_at_300_K_Å3_per_atom": 9.72, "density_at_300_K_g_per_cm3": 8.28, "static_bulk_modulus_GPa": 239, "bulk_modulus_at_0_K_GPa": 232, "bulk_modulus_at_300_K_GPa": 228, "heat_capacity_at_constant_pressure_at_300_K_J_per_K_mol_atoms": 21.9, "specific_heat_at_300_K_J_per_g_K": 0.452, "electrons_part_of_heat_capacity_J_per_K_mol_atoms": 0.6, "calculated_wavevectors": [{"at": "X", "modes_as_cm-1_and_gruneisen_parameter": [[111, 1.5], [111, 1.5], [114, 1.7], [114, 1.7], [125, 2.0], [126, 1.3], [139, 1.7], [139, 1.7], [143, 2.0], [143, 2.0], [154, 0.6], [156, 1.8], [158, 1.8], [158, 1.8], [160, 1.8], [162, 1.7], [172, 1.67], [172, 1.67], [172, 2.08], [181, 1.58], [185, 1.73], [192, 1.7], [194, 1.61], [194, 1.88], [194, 1.88], [200, 1.41], [206, 2.14], [210, 2.0], [210, 2.0], [215, 1.88], [215, 1.88], [219, 2.24], [225, 1.62], [225, 1.91], [226, 2.11], [226, 2.11], [229, 1.73], [231, 1.83], [232, 1.75], [232, 1.75], [235, 1.89], [235, 1.91], [236, 1.93], [239, 1.76], [239, 1.76], [239, 1.27], [244, 2.25], [250, 1.78], [250, 1.78], [257, 2.01], [257, 2.01], [260, 1.49], [264, 1.68], [265, 2.02], [268, 1.81], [268, 1.81], [280, 1.73], [286, 1.8], [288, 1.79], [288, 1.79], [290, 1.76], [290, 1.76], [294, 1.61], [299, 1.84], [301, 1.69], [301, 1.69], [301, 1.83], [304, 1.67], [329, 1.86], [477, 2.19], [486, 1.98], [486, 1.98], [489, 1.85], [490, 1.81], [492, 1.9], [566, 1.8], [567, 1.78], [567, 1.78], [573, 1.79], [574, 1.81], [574, 1.81], [577, 1.74], [582, 1.73], [584, 1.7], [584, 1.7], [587, 1.69], [587, 1.69]]}]}, "structure": {"cell": {"a": 10.367}, "sites": [["V", "8c", 0.25, 0.25, 0.25], ["Co", "4a", 0, 0, 0], ["Co", "32f", 0.3803, 0.3803, 0.3803], ["Co", "48h", 0, 0.1712, 0.1712], ["B", "24e", 0.2753, 0, 0]], "relaxed_in": "r²SCAN", "starting_structure": "a calculated one from the Materials Project"}, "ground_state": {"method": "r²SCAN", "program": "dft", "energy_above_hull_meV_per_atom": 40, "magnetic_order": "ferrimagnetic"}, "notes_on_the_results": {"notes": ["The wavevectors were chosen by the learned potential PET-OMat, which gives 10.5 × 10⁻⁶/K for the mean coefficient at 300 K, on a structure that the potential relaxed and DFT didn't. In our tests on smaller cells such a set typically missed a denser one's mean coefficient by 1%, and one time in ten by 4%.", "No mode at these wavevectors has a negative Grüneisen parameter.", "In DFT the crystal has no imaginary mode at the wavevectors that were calculated for these numbers, near the volume that zero-point motion gives it. The electrons are smeared by 0.25 eV, which can hide an instability that comes from states near the Fermi level. The crystal is stable throughout the zone in the learned potential PET-OMat, on a structure that the potential relaxed and DFT didn't.", "A separate calculation of its harmonic spectrum, by frozen waves, found no imaginary mode at its own wavevectors."]}, "run_times": {"this_property": ["The learned potential PET-OMat, relaxation, and quasi-harmonic phonons in supercells (29-atom unit cell): 3.6 min on 4 vCPUs (AMD EPYC).", "r²SCAN single point, 12 runs (29 atoms, 5×5×5 k-mesh, spin-polarised): 46 to 94 s each on 4 vCPUs (Intel Xeon), summing to 16 min.", "r²SCAN single point, 18 runs (58 atoms, 60 k-points, spin-polarised): 3.6 to 22 min each on 16 vCPUs, summing to 2.3 h.", "Together these used 37 vCPU-hours."]}}